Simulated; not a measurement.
{"formula": "SrHfO3", "space_group": "Pnma", "property": "the gap in a hybrid made for molecules, with unscreened exchange at long range", "method": {"name": "a long-range corrected hybrid, starting from the crystal as relaxed in r²SCAN", "program": "dft", "settings": {"hybrid": "LC-wPBE"}, "run_in": "LC-ωPBE", "as_run": ["The DFT code calculated the crystal as relaxed in r²SCAN, with no atom moved, in LC-ωPBE, which has no exact exchange at short range and 100% at long range, on PBE."], "in_general": "CAM-B3LYP (Yanai et al., 2004) and LC-ωPBE (Vydrov and Scuseria, 2006) lack a crystal's screening. Spin–orbit coupling and zero-point motion are left out. Allowing for those, in our tests CAM-B3LYP's gaps were 1 to 3 eV too wide in semiconductors and main-group oxides, and LC-ωPBE's 4 to 5, reaching 5 and 7 with partly filled d shells. CAM-B3LYP was within about 1 eV in alkali halides and alkaline-earth fluorides. The DFT code gives the levels and the moments. Our own scripts find the band edges, taking levels between the k-mesh's points from a like hybrid of shorter range."}, "notes": ["The DFT code calculated the crystal as relaxed in r²SCAN, with no atom moved, in LC-ωPBE, which has no exact exchange at short range and 100% at long range, on PBE."], "values": {"band_gap_by_LC-ωPBE_in_eV": 11.34}, "structure": {"cell": {"a": 5.798, "b": 8.164, "c": 5.768}, "sites": [["Sr", "4c", 0.0264, 0.25, 0.4943], ["Hf", "4a", 0, 0, 0], ["O", "4c", 0.4849, 0.25, 0.5694], ["O", "8d", 0.2176, 0.5365, 0.7175]], "relaxed_in": "r²SCAN", "starting_structure": "a calculated one from the Materials Project"}, "notes_on_the_results": {"notes": ["Band gap (LC-ωPBE): 11.34 eV, direct, at Γ. r²SCAN's own gap is 4.78 eV, and direct."]}, "run_times": {"this_calculation": ["LC-ωPBE single point (20 atoms, 24 k-points): 41 s on 16 vCPUs (AMD EPYC).", "The DFT code, double-range-separated hybrid single point with band energies (20 atoms, 24 k-points, bands at 5 k-points): 1.9 min on 16 vCPUs (Intel Xeon).", "Together these used 41 vCPU-minutes."]}}